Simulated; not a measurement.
{"formula": "ScMnSi2", "space_group": "Pbam", "property": "dilute substitutional solute", "of": {"solute": "Te"}, "method": {"name": "r²SCAN supercell, relaxed in a fixed cell and corrected for its strain", "program": "dft", "known_error": "In pure non-magnetic metals, plain r²SCAN missed 22 measured heats of solution by 0.13 eV on average and up to 0.5, 32 changes of volume by 0.6 Å³ and up to 3.8, with transition metals' the worst, and 18 bindings with a vacancy by 0.07 eV and up to 0.2, and all three heats at saturation were 0.3 to 0.7 eV too high; no compound was checked; no magnet was checked in this functional."}, "notes": ["One atom of Te took the place of one of Si or Sc or Mn in an antiferromagnetic supercell of 96 atoms that repeats every 9.2 Å, and the atoms were relaxed in the fixed cell. Each of nine unlike sites was calculated.", "An element's sites are numbered in the order in which the structure lists them.", "The remaining notes are on the crystal's structure and ground state.", "r²SCAN can give a metal moments that are too large, or that the real one lacks, and can choose the wrong order."], "values": {"replaces": "Si", "site": ["Si", "8i", 0.1624, 0.1785, 0.3493], "heat_of_solution_from_its_element_eV": 0.5, "chemical_potential_of_the_replaced_atom_for_that_heat_from_its_element_eV": -0.14, "heat_of_solution_at_saturation_eV": 1.84, "change_of_volume_Å3_per_solute_atom": 10.2}, "structure": {"cell": {"a": 9.161, "b": 9.865, "c": 7.885}, "sites": [["Sc", "4g", 0.1657, 0.1772, 0], ["Sc", "8i", 0.174, 0.4514, 0.2466], ["Mn", "4e", 0, 0, 0.2411], ["Mn", "8i", 0.0832, 0.7471, 0.2529], ["Si", "4g", 0.0397, 0.6186, 0], ["Si", "4g", 0.1278, 0.8892, 0], ["Si", "4h", 0.0402, 0.6165, 0.5], ["Si", "4h", 0.1023, 0.9035, 0.5], ["Si", "8i", 0.1624, 0.1785, 0.3493]], "relaxed_in": "r²SCAN", "starting_structure": "a calculated one from the Materials Project"}, "ground_state": {"method": "r²SCAN", "program": "dft", "energy_above_hull_meV_per_atom": 7, "magnetic_order": "antiferromagnetic"}, "notes_on_the_results": {"notes": ["Its heat of solution on Si5 is 0.50 eV, counted from trigonal Te (space group P3_121). That is for the growth of the host that favours the solute most, with a chemical potential, counted from the element at 0 K, of −0.14 eV for Si, in equilibrium with solid MnSi from the Materials Project and solid Mn₅Si₃ from the Materials Project. The heat would be 0.65 eV on Si3, 0.74 eV on Si2, 0.78 eV on Si4, 0.85 eV on Si1, 2.65 eV on Sc2, 2.74 eV on Mn1, 2.94 eV on Sc1 and 3.33 eV on Mn2, in the growth that favours each. So those differences needn't be site preferences. The Te prefers the site of Si5 to that of Sc2 by 2.24 eV where the host is grown poorest in Si, and the site of Si5 to that of Sc2 by 2.07 eV where it is poorest in Sc or Mn. At saturation the heat on Si5 is 1.84 eV, with chemical potentials, counted from the elements at 0 K, of −1.34 eV for Te and −0.14 eV for Si, in equilibrium with solid MnSi from the Materials Project, solid ScSi from the Materials Project, solid Mn₅Si₃ from the Materials Project and solid Sc₃Te₄ (structure by analogy). That heat depends on how stable solid Sc₃Te₄ really is, for which only a predicted structure was used. The higher the heat at saturation, the less dissolves.", "With the Te on Si5, relaxing moves the nearest atoms: 2 Si by 0.18 Å outwards on average; 3 Mn by 0.08 Å outwards on average; 3 Sc by 0.08 Å outwards on average. The Te ends 0.09 Å off the site, and as nearest neighbours has 3 Mn at 2.57 to 2.60 Å, 2 Si at 2.59 to 3.06 Å and 3 Sc at 2.85 Å. By the cell's stress and the host's bulk modulus, each atom of Te would swell the crystal by 10.2 Å³, or 69% of a mean atom's volume. For the fixed cell's strain, 0.02 eV has been taken off its energy there. For a large misfit, larger cells changed the heats by up to 0.2 eV in our three tests, and may change them by more. The Te has next to no moment.", "On Si3 the Te would change the volume by +12.9 Å³, and has 2 Mn at 2.56 Å, 1 Si at 2.71 Å and 4 Sc at 2.82 to 2.90 Å. On Si2 it would change the volume by +11.3 Å³, and has 4 Mn at 2.59 to 2.61 Å, 5 Sc at 2.79 to 2.91 Å and 1 Si at 2.99 Å. On Si4 it would change the volume by +9.4 Å³, and has 4 Mn at 2.59 Å, 2 Sc at 2.82 Å and 8 Si at 3.03 to 3.20 Å. On Si1 it would change the volume by +12.7 Å³, and has 2 Mn at 2.56 Å, 2 Si at 2.64 to 2.95 Å and 6 Sc at 2.83 to 2.91 Å. On Sc2 it would change the volume by +10.0 Å³, ends 0.64 Å off the site, and has 6 Si at 2.68 to 3.16 Å and 3 Mn at 2.88 to 3.14 Å. On Mn1 it would change the volume by +13.2 Å³, and has 2 Mn at 2.69 Å, 6 Si at 2.79 to 2.92 Å and 4 Sc at 3.08 to 3.21 Å.", "No site between the atoms was calculated. Each cell was relaxed again after the Te had been pushed 0.3 Å off its place, so that no symmetry could hold it. That gained no more than 0.02 eV. A lower form may still have been missed. Zero-point motion and the entropy of vibrations are left out."]}, "run_times": {"this_property": ["Choice of a supercell: 1 s on 16 vCPUs (Intel Xeon).", "r²SCAN single point, 12 runs (96 atoms, 96 k-points, spin-polarised): 4.2 to 22 min each on 16 vCPUs, summing to 2.4 h.", "r²SCAN relaxation in a fixed cell, 27 runs (96 atoms, 18 k-points, spin-polarised): from 3.2 min (5 steps) to 7.8 min (9 steps) on 16 vCPUs, summing to 2.3 h.", "Together these used 75 vCPU-hours.", "Its runs, timed or not, include those on the perfect crystal, but not any shared ones behind its elements' energies and its competing phases."]}}